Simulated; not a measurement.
{"subject": "A step of wet etching: the Si–P bond of SiH₂(OH)–PH₂, attacked in water by water, helped by H₃PO₄, with 3 further water molecules", "context": "The cluster is a free molecule that stands for one site of phosphorus-doped silicon, with no lattice to hold it. The etchant is met in hot phosphoric acid. Clusters and etchants are crossed systematically, so this needn't be a workable etch, and one step's rate isn't a film's etch rate.", "cluster_smiles": "O[SiH2:1][PH2:2]", "etchant_smiles": "[OH2:3].OP(O)(O)=O", "numbered_atoms": "1 is the centre, 2 leaves it, and 3 or an atom like it attacks. Protons on N, O, S and halogens are free to move, so the names are of the starting forms.", "total_charge": 0, "method": {"search": "A learned potential (OrbMol-v2), with a correction for the solvent that we fitted to DFT, searched at random for the complexes, intermediates and saddles, with protons passing directly or by way of the other molecules. It kept only paths on which the named etchant breaks the named bond, though a water may bind the centre too, and which leave the cluster's other bonds whole. So an attack by another of the molecules, on another bond or on a capping group may be faster. Most of that search ran on a quicker network that we taught to copy the potential, which then refined the lowest. All structures are closed shells, so no path by way of radicals, or of the solid's own electrons and holes, was searched.", "structures_and_vibrations": "B3LYP-D4 in PySCF, in a C-PCM continuum of water with SMD's radii (but at least 2 Å for metals), then converged the lowest candidates, followed each saddle downhill to both its ends by relaxations in short steps, and gave the vibrations, by differences of its forces. Its basis is def2-SVP on H to F, and def2-TZVP on heavier atoms without the main groups' f functions, with diffuse functions on N, chalcogens and halogens. Every structure, vibration and energy here is from DFT or beyond. ", "energies": "Final energies are single points by PySCF, in the def2-TZVPD basis with density fitting, in SMD's continuum of water at 25 °C, with SMD18's radii for Br and I and at least 2 Å for each metal. Elements past Kr have def2's scalar-relativistic core potentials, and there is no other relativity, no spin–orbit coupling and no counterpoise correction. The second continuum is C-PCM, with 1.2 times the van der Waals radii (1.32 Å for H, and at least 2.4 Å for metals) and no surface tensions. The values in a vacuum are on the same structures. There most ions with two or more negative charges don't bind their last electrons, which only the basis holds in. CCSD(T) is a composite estimate of its basis limit in a vacuum, with ωB97M-V's solvation energy added: Hartree–Fock in quadruple zeta, MP2's correlation extrapolated from triple and quadruple zeta (both by PySCF), and Psi4's DLPNO-CCSD(T) less its local MP2 in triple zeta, with its normal cut-offs, but for a tight one on pairs and looser ones on triples. The bases are jun-cc-pV(n+d)Z for H, B to F and Al to Cl, cc-pwCVnZ for the d block, and aug-cc-pwCVnZ less its highest diffuse shell for the heavier p block, with core potentials from Cu on. The d block's outer cores and the heavier p block's d shells are correlated, and other cores are frozen. On 14 small reactions of ours, the local approximation was 0.014 eV (0.6% of their mean size) from canonical CCSD(T) on average, and at most 0.04 eV (3%), and bound every complex a little too weakly.", "charges_and_bond_orders": "Charges, Wiberg's bond orders (both in intrinsic atomic orbitals) and frontier levels are ωB97M-V's in SMD. Atoms are numbered by their lines in that point's own structure, and angles are in degrees.", "free_energies": "A free energy adds to each method's energy the zero-point and thermal terms of a rigid rotor and harmonic oscillator, with Grimme's free-rotor entropy for soft modes, at 1 mol/L. Each state is the lowest arrangement that was found for it, with no symmetry number or entropy of conformers, so values are for one bond. Changes of conformer and of hydrogen bonds, the moves of protons away from an intermediate's centre or within the reactants' and products' complexes, and a metal's uptake of water are all taken to be fast.", "barriers_and_rates": "The barrier is the largest rise in free energy along the path, from the separate reactants, their complex, or any intermediate that is reached before that rise's top. B3LYP-D4, with estimated thermal terms, judges which minima off the path are so reached. But where such a minimum seemed deep enough to raise the barrier, and its way in lay within about 30 kJ/mol of that top, ωB97M-V at 25 °C settles it for all methods. Every method's barrier is along the path that is lowest by ωB97M-V, which needn't be its own lowest. Rates are Eyring's, with no tunnelling or recrossing. The continuum is that of pure water at 25 °C at every temperature, which is a rough stand-in for a hot or concentrated bath, and its own entropy is counted in the energy. Bringing molecules together costs a gas's entropy here, so a barrier from the separate reactants probably grows too fast with temperature, by roughly 15 kJ/mol in 100 K, and these rates give no reliable activation energy."}, "known_errors": "These calculations missed their check against measurements, in every method. On 31 measured rates of molecules in water, ωB97M-V's barriers are 13 kJ/mol (17%) off on average, which is over a hundredfold in rate. It orders 49 of 53 clearly different pairs of molecules' rates rightly, but its differences are about as far off as the measured ones are large. Against 19 etch rates of Si, Ge and their compounds, each taken as one site's barrier, it's 27 kJ/mol (30%) off, and orders only 16 of 21 clear pairs rightly, so it doesn't predict selectivities. Its 22 activation energies are 30 kJ/mol (51%) too low on average. No molecule tested an oxidation, fluoride's attack on Si, or any bond of Si or Ge but Si–O, and nothing tested HfO₂, ZrO₂, a low-k film or any III–V compound but AlN. Water's own path also runs in such a bath, so a barrier above water's doesn't mean that this etchant slows the step. In our own tests, three new searches in place of the one, with an earlier and less thorough way of following them up, moved 102 barriers by 4 kJ/mol (6%) on average, 13 of them by over 10, and by at most 26. Converging and vibrating the structures again in a triple-zeta basis on every atom moved 21 smaller cases' barriers by 1.2 kJ/mol (1.4%) on average, and by at most 4. The forces leave out the grid's response. Adding it, on a finer grid, moved 34 structures' free energies by 0.3 kJ/mol on average (0.4% of a typical barrier), and by at most 3.", "separate_reactants": {"about": "The zero of every level is the cluster alone at 1 mol/L, and the etchant together with its waters at 1 mol/L, each in the continuum.", "cluster": {"centre": "Si2", "centre's_charge": 1.01, "centre's_neighbours": [{"atoms": "Si2–P3", "group": "PH₂, which leaves", "length_ang": 2.26, "bond_order": 0.98, "charge": -0.17}, {"atoms": "Si2–O1", "group": "OH", "length_ang": 1.663, "bond_order": 0.74, "charge": -0.91, "hydrogen_bonds_accepted": 0, "angle_from_the_leaving_atom": 115}, {"atoms": "Si2–H5", "group": "H", "length_ang": 1.486, "bond_order": 0.89, "charge": -0.18, "angle_from_the_leaving_atom": 107}, {"atoms": "Si2–H6", "group": "H", "length_ang": 1.48, "bond_order": 0.92, "charge": -0.16, "angle_from_the_leaving_atom": 109}], "highest_filled_eV": -9.436, "lowest_empty_eV": 1.012}, "etchant_with_its_waters": {"molecules": "H₃PO₄ + 4 H₂O", "highest_filled_eV": -11.133}}, "mechanism": "associative: the centre takes a new group, and the bond breaks afterwards", "lowest_path_found": [{"point": "the reactants' complex", "molecules": "H₃PO₄ + SiH₅PO + 4 H₂O", "free_energy_at_25_C_kJ_per_mol": {"ωB97M-V": 20.0, "PBE0-D3(BJ)": 10.7, "r²SCAN-D4": 12.3, "LC-ωPBE-D3(BJ)": 17.2, "ωB97M-V in C-PCM": 18.7}, "energy_without_thermal_terms_by_ωB97M-V_kJ_per_mol": -37.0, "centre": "Si2", "centre's_charge": 1.01, "centre's_neighbours": [{"atoms": "Si2–P3", "group": "PH₂, which leaves", "length_ang": 2.268, "bond_order": 0.95, "charge": -0.17}, {"atoms": "Si2–O1", "group": "OH", "length_ang": 1.658, "bond_order": 0.75, "charge": -0.9, "hydrogen_bonds_accepted": 1, "angle_from_the_leaving_atom": 109}, {"atoms": "Si2–H14", "group": "H", "length_ang": 1.481, "bond_order": 0.92, "charge": -0.16, "angle_from_the_leaving_atom": 109}, {"atoms": "Si2–H15", "group": "H", "length_ang": 1.485, "bond_order": 0.89, "charge": -0.18, "angle_from_the_leaving_atom": 112}]}, {"point": "saddle 1", "what": "Between the two ends of its descents, H18 moves from O7 to O4 and H19 moves from O4 to P3.", "unstable_mode_per_cm": "1025i", "that_mode_mostly_changes": ["O4–H19", "P3–H19"], "free_energy_at_25_C_kJ_per_mol": {"ωB97M-V": 79.8, "PBE0-D3(BJ)": 62.2, "r²SCAN-D4": 57.0, "LC-ωPBE-D3(BJ)": 65.6, "ωB97M-V in C-PCM": 83.3}, "energy_without_thermal_terms_by_ωB97M-V_kJ_per_mol": 31.0, "centre": "Si2", "centre's_charge": 1.06, "centre's_neighbours": [{"atoms": "Si2–P3", "group": "PH₃, which leaves", "length_ang": 2.293, "bond_order": 0.85, "charge": 0.11}, {"atoms": "Si2–O1", "group": "OH", "length_ang": 1.63, "bond_order": 0.82, "charge": -0.94, "hydrogen_bonds_accepted": 0, "angle_from_the_leaving_atom": 110}, {"atoms": "Si2–H14", "group": "H", "length_ang": 1.478, "bond_order": 0.9, "charge": -0.17, "angle_from_the_leaving_atom": 106}, {"atoms": "Si2–H15", "group": "H", "length_ang": 1.478, "bond_order": 0.92, "charge": -0.15, "angle_from_the_leaving_atom": 107}], "other_changing_bonds": [{"atoms": "P3–H19", "length_ang": 1.623, "bond_order": 0.62}, {"atoms": "O4–H19", "length_ang": 1.328, "bond_order": 0.32}]}, {"point": "intermediate 1", "what": "an intermediate with the bond whole", "molecules": "H₂PO₄⁻ + SiH₆PO⁺ + 4 H₂O", "free_energy_at_25_C_kJ_per_mol": {"ωB97M-V": 57.9, "PBE0-D3(BJ)": 54.5, "r²SCAN-D4": 50.1, "LC-ωPBE-D3(BJ)": 47.4, "ωB97M-V in C-PCM": 59.3}, "energy_without_thermal_terms_by_ωB97M-V_kJ_per_mol": -2.8, "centre": "Si2", "centre's_charge": 1.09, "centre's_neighbours": [{"atoms": "Si2–P3", "group": "PH₃, which leaves", "length_ang": 2.314, "bond_order": 0.78, "charge": 0.41}, {"atoms": "Si2–O1", "group": "OH", "length_ang": 1.621, "bond_order": 0.85, "charge": -0.92, "hydrogen_bonds_accepted": 0, "angle_from_the_leaving_atom": 110}, {"atoms": "Si2–H14", "group": "H", "length_ang": 1.473, "bond_order": 0.9, "charge": -0.16, "angle_from_the_leaving_atom": 105}, {"atoms": "Si2–H15", "group": "H", "length_ang": 1.477, "bond_order": 0.9, "charge": -0.16, "angle_from_the_leaving_atom": 103}]}, {"point": "saddle 2", "what": "Between the two ends of its descents, Si2–O10 forms.", "unstable_mode_per_cm": "54i", "that_mode_mostly_changes": ["Si2–O10"], "free_energy_at_25_C_kJ_per_mol": {"ωB97M-V": 72.8, "PBE0-D3(BJ)": 72.1, "r²SCAN-D4": 67.1, "LC-ωPBE-D3(BJ)": 60.7, "ωB97M-V in C-PCM": 82.0}, "energy_without_thermal_terms_by_ωB97M-V_kJ_per_mol": 23.0, "centre": "Si2", "centre's_charge": 1.07, "centre's_neighbours": [{"atoms": "Si2–P3", "group": "PH₃, which leaves", "length_ang": 2.33, "bond_order": 0.78, "charge": 0.4}, {"atoms": "Si2–O1", "group": "OH", "length_ang": 1.625, "bond_order": 0.83, "charge": -0.91, "hydrogen_bonds_accepted": 1, "angle_from_the_leaving_atom": 107}, {"atoms": "Si2–O10", "group": "OH₂", "length_ang": 3.143, "bond_order": 0.03, "charge": -0.81, "hydrogen_bonds_accepted": 0, "angle_from_the_leaving_atom": 176}, {"atoms": "Si2–H14", "group": "H", "length_ang": 1.472, "bond_order": 0.91, "charge": -0.14, "angle_from_the_leaving_atom": 104}, {"atoms": "Si2–H15", "group": "H", "length_ang": 1.472, "bond_order": 0.92, "charge": -0.13, "angle_from_the_leaving_atom": 103}]}, {"point": "intermediate 2", "what": "an adduct", "molecules": "H₂PO₄⁻ + SiH₈PO₂⁺ + 3 H₂O", "free_energy_at_25_C_kJ_per_mol": {"ωB97M-V": 37.2, "PBE0-D3(BJ)": 37.8, "r²SCAN-D4": 31.9, "LC-ωPBE-D3(BJ)": 32.3, "ωB97M-V in C-PCM": 44.2}, "energy_without_thermal_terms_by_ωB97M-V_kJ_per_mol": -15.5, "centre": "Si2", "centre's_charge": 1.21, "centre's_neighbours": [{"atoms": "Si2–P3", "group": "PH₃, which leaves", "length_ang": 2.565, "bond_order": 0.49, "charge": 0.26}, {"atoms": "Si2–O1", "group": "OH", "length_ang": 1.629, "bond_order": 0.8, "charge": -0.94, "hydrogen_bonds_accepted": 0, "angle_from_the_leaving_atom": 86}, {"atoms": "Si2–O10", "group": "OH₂", "length_ang": 1.902, "bond_order": 0.39, "charge": -0.69, "hydrogen_bonds_accepted": 1, "angle_from_the_leaving_atom": 177}, {"atoms": "Si2–H14", "group": "H", "length_ang": 1.472, "bond_order": 0.87, "charge": -0.18, "angle_from_the_leaving_atom": 87}, {"atoms": "Si2–H15", "group": "H", "length_ang": 1.473, "bond_order": 0.87, "charge": -0.19, "angle_from_the_leaving_atom": 87}]}, {"point": "saddle 3", "what": "Between the two ends of its descents, Si2–P3 breaks, H19 moves from O4 to O5, H22 moves from O8 to O11, H24 moves from O10 to O8 and H26 moves from O11 to O4.", "unstable_mode_per_cm": "61i", "that_mode_mostly_changes": ["Si2–P3"], "free_energy_at_25_C_kJ_per_mol": {"ωB97M-V": 31.5, "PBE0-D3(BJ)": 35.2, "r²SCAN-D4": 29.0, "LC-ωPBE-D3(BJ)": 30.9, "ωB97M-V in C-PCM": 38.2}, "energy_without_thermal_terms_by_ωB97M-V_kJ_per_mol": -14.8, "note": "By ωB97M-V, with the thermal terms, it lies under a neighbouring minimum, and so is no barrier from that side.", "centre": "Si2", "centre's_charge": 1.28, "centre's_neighbours": [{"atoms": "Si2–P3", "group": "PH₃, which leaves", "length_ang": 2.852, "bond_order": 0.3, "charge": 0.16}, {"atoms": "Si2–O1", "group": "OH", "length_ang": 1.621, "bond_order": 0.82, "charge": -0.94, "hydrogen_bonds_accepted": 0, "angle_from_the_leaving_atom": 84}, {"atoms": "Si2–O10", "group": "OH₂", "length_ang": 1.828, "bond_order": 0.46, "charge": -0.69, "hydrogen_bonds_accepted": 1, "angle_from_the_leaving_atom": 178}, {"atoms": "Si2–H14", "group": "H", "length_ang": 1.466, "bond_order": 0.9, "charge": -0.17, "angle_from_the_leaving_atom": 81}, {"atoms": "Si2–H15", "group": "H", "length_ang": 1.47, "bond_order": 0.87, "charge": -0.18, "angle_from_the_leaving_atom": 81}], "other_changing_bonds": [{"atoms": "O8–H22", "length_ang": 1.025, "bond_order": 0.65}, {"atoms": "O8–H24", "length_ang": 1.465, "bond_order": 0.21}, {"atoms": "O10–H24", "length_ang": 1.05, "bond_order": 0.6}, {"atoms": "O11–H22", "length_ang": 1.553, "bond_order": 0.18}]}, {"point": "the products' complex", "molecules": "H₃PO₄ + SiH₄O₂ + H₃P + 3 H₂O", "free_energy_at_25_C_kJ_per_mol": {"ωB97M-V": -46.8, "PBE0-D3(BJ)": -42.0, "r²SCAN-D4": -48.9, "LC-ωPBE-D3(BJ)": -42.9, "ωB97M-V in C-PCM": -57.9}, "energy_without_thermal_terms_by_ωB97M-V_kJ_per_mol": -95.4, "centre": "Si2", "centre's_charge": 1.38, "centre's_neighbours": [{"atoms": "Si2–P3", "group": "PH₃, which leaves", "length_ang": 6.56, "bond_order": 0, "charge": 0.07}, {"atoms": "Si2–O1", "group": "OH", "length_ang": 1.651, "bond_order": 0.75, "charge": -0.91, "hydrogen_bonds_accepted": 1}, {"atoms": "Si2–O10", "group": "OH", "length_ang": 1.655, "bond_order": 0.75, "charge": -0.9, "hydrogen_bonds_accepted": 1}, {"atoms": "Si2–H14", "group": "H", "length_ang": 1.478, "bond_order": 0.88, "charge": -0.2}, {"atoms": "Si2–H15", "group": "H", "length_ang": 1.477, "bond_order": 0.89, "charge": -0.19}]}], "barrier": {"at_25_C_kJ_per_mol": {"ωB97M-V": 79.8, "PBE0-D3(BJ)": 72.1, "r²SCAN-D4": 67.1, "LC-ωPBE-D3(BJ)": 65.6, "ωB97M-V in C-PCM": 83.3}, "range_over_the_methods_kJ_per_mol": 17.7, "that_range_as_percent_of_ωB97M-V's_barrier": 22, "by_ωB97M-V_it_runs": "from the separate reactants to saddle 1", "its_parts_by_ωB97M-V_kJ_per_mol": {"energy_in_a_vacuum": 27.1, "the_continuum": 3.9, "zero_point_energy": -3.2, "thermal_enthalpy": -1.6, "minus_T_times_entropy": 53.6}, "the_same_rise_by_the_structures'_B3LYP-D4_kJ_per_mol": 55.2}, "rates": [{"celsius": 25, "barrier_by_ωB97M-V_kJ_per_mol": 79.8, "log10_of_the_rate_per_second_with_1_mol_per_L_of_etchant": {"ωB97M-V": -1.2, "PBE0-D3(BJ)": 0.2, "r²SCAN-D4": 1.0, "LC-ωPBE-D3(BJ)": 1.3, "ωB97M-V in C-PCM": -1.8}, "log10_of_the_dilute_rate_constant_from_the_separate_reactants_by_ωB97M-V_L_per_mol_s": -1.2}, {"celsius": 80, "barrier_by_ωB97M-V_kJ_per_mol": 90.3, "log10_of_the_rate_per_second_with_1_mol_per_L_of_etchant": {"ωB97M-V": -0.5, "PBE0-D3(BJ)": 0.8, "r²SCAN-D4": 1.6, "LC-ωPBE-D3(BJ)": 1.6, "ωB97M-V in C-PCM": -1.0}}, {"celsius": 160, "barrier_by_ωB97M-V_kJ_per_mol": 105.6, "log10_of_the_rate_per_second_with_1_mol_per_L_of_etchant": {"ωB97M-V": 0.2, "PBE0-D3(BJ)": 1.5, "r²SCAN-D4": 2.1, "LC-ωPBE-D3(BJ)": 1.9, "ωB97M-V in C-PCM": -0.2}}], "net_reaction": {"about": "That bond's reaction with the neutral reagent, between separate molecules in the continuum with no explicit water, each at 1 mol/L but for water, which is pure. Against eight measured equilibria, ωB97M-V's net reactions are 28 kJ/mol (109%) too favourable for the four in which HF replaces a borate's OH, and 6 (47%) off on average for the rest.", "smiles": "O + O[SiH2]P >> O[SiH2]O + P", "free_energy_at_25_C_kJ_per_mol": {"ωB97M-V": -88.4, "PBE0-D3(BJ)": -72.6, "r²SCAN-D4": -83.2, "LC-ωPBE-D3(BJ)": -79.0, "CCSD(T)": -85.4, "ωB97M-V in C-PCM": -93.8}, "energy_without_thermal_terms_by_ωB97M-V_kJ_per_mol": -73.3}, "other_saddles_or_held_points": {"about": "These are the structures' own B3LYP-D4 energies, with no thermal terms, above the reactants' complex. None is on the paths above.", "list": [{"between": ["intermediate 1", "an intermediate with the bond whole"], "is_a_saddle": true, "energy_kJ_per_mol": 47.2, "changing_bonds_ang": ["O–H 1.27", "O–H 1.14"]}, {"between": ["the products' complex", "intermediate 1"], "is_a_saddle": false, "energy_kJ_per_mol": 49.8, "changing_bonds_ang": ["Si–O 3.37"]}, {"between": ["an intermediate with the bond whole", "an adduct"], "is_a_saddle": true, "energy_kJ_per_mol": 56.9, "changing_bonds_ang": ["Si–O 2.91"]}]}, "starts_in_the_search": 8350, "series": ["SiH₂(OH) bound to a dopant, in which what changes is the group that leaves", "SiH₂(OH)–PH₂ with each etchant"], "structures_ang": {"the separate cluster": ["O -0.618 0.122 1.534", "Si -0.725 0.323 -0.113", "P 1.170 -0.097 -1.269", "H -0.340 -0.743 1.875", "H -1.784 -0.552 -0.681", "H -1.094 1.745 -0.291", "H 2.025 0.583 -0.359", "H 1.367 -1.383 -0.695"], "the reactants' complex": ["O -1.805 0.770 1.268", "Si -2.481 1.832 0.189", "P -0.951 2.363 -1.398", "O 0.400 1.277 2.796", "O 1.304 -1.115 2.181", "P 1.148 -1.295 0.628", "O 2.188 -0.356 -0.084", "O 1.663 -2.743 0.393", "O -0.255 -1.052 0.159", "O 1.072 -3.729 -1.888", "O 1.860 2.124 0.571", "O -0.917 -1.928 -2.341", "H -1.266 0.024 0.875", "H -2.819 3.058 0.947", "H -3.717 1.256 -0.399", "H -1.821 3.219 -2.125", "H -1.172 1.217 -2.207", "H 0.298 1.592 3.707", "H -0.505 1.229 2.403", "H 0.980 -0.220 2.521", "H 2.075 0.640 0.122", "H 1.457 -3.153 -0.534", "H 1.800 -3.634 -2.523", "H 0.362 -3.107 -2.200", "H 1.384 2.001 1.423", "H 1.184 2.476 -0.040", "H -0.728 -1.226 -2.983", "H -0.738 -1.522 -1.459"], "saddle 1": ["O 3.280 -1.456 -0.734", "Si 3.138 -0.248 -1.819", "P 1.023 -0.233 -2.705", "O -1.015 -1.936 -1.420", "O 0.846 0.575 0.318", "P 0.589 -0.576 1.394", "O -0.720 -1.275 1.069", "O 0.473 0.132 2.811", "O 1.828 -1.425 1.418", "O -1.290 1.908 -0.468", "O -1.794 1.385 3.319", "O -2.896 0.309 1.063", "H 2.722 -1.446 0.108", "H 3.367 1.105 -1.270", "H 4.059 -0.538 -2.937", "H 1.177 -0.512 -4.078", "H 0.621 1.114 -2.726", "H -0.910 -1.728 -0.430", "H -0.096 -1.187 -2.017", "H 0.034 1.101 0.037", "H -3.739 -0.137 0.894", "H -0.387 0.626 2.992", "H -2.015 1.439 0.009", "H -1.303 2.814 -0.125", "H -1.708 2.346 3.219", "H -2.355 1.094 2.560", "H -0.741 -2.861 -1.537", "H -2.189 -0.389 1.056"], "intermediate 1": ["O -1.948 1.449 3.034", "Si -2.826 1.215 1.692", "P -1.715 2.069 -0.150", "O -0.520 -1.493 -1.432", "O 1.890 0.855 1.182", "P 0.739 -0.079 1.763", "O 1.372 -1.539 1.877", "O -0.442 -0.101 0.816", "O 0.426 0.396 3.156", "O 1.835 -2.529 -0.563", "O 2.740 0.078 -1.171", "O 0.630 0.525 -2.902", "H -1.032 1.028 3.134", "H -3.179 -0.167 1.326", "H -4.024 2.074 1.792", "H -2.386 3.179 -0.693", "H -0.434 2.545 0.150", "H -1.379 -1.923 -1.557", "H -0.573 -0.993 -0.569", "H 2.213 0.596 0.256", "H 1.569 -1.973 0.996", "H -1.592 1.172 -1.214", "H 0.956 -2.378 -0.991", "H 2.067 -3.457 -0.715", "H 2.050 0.306 -1.841", "H 2.634 -0.890 -1.051", "H 0.115 -0.221 -2.509", "H 0.814 0.255 -3.814"], "saddle 2": ["O 1.713 -1.586 -0.133", "Si 0.382 -2.502 -0.305", "P -1.067 -1.359 -1.727", "O -2.256 3.780 1.434", "O -0.010 2.386 1.964", "P 0.428 1.333 0.992", "O 0.805 2.081 -0.370", "O -0.782 0.352 0.614", "O 1.558 0.417 1.407", "O 2.503 -3.941 1.513", "O -2.993 1.619 -0.038", "O 2.133 0.479 -2.061", "H 1.686 -0.792 0.530", "H -0.425 -2.720 0.907", "H 0.683 -3.723 -1.069", "H -2.326 -1.103 -1.171", "H -0.557 -0.129 -2.160", "H -2.021 4.557 0.905", "H -1.392 3.335 1.644", "H -1.326 -2.087 -2.900", "H 1.298 1.507 -1.027", "H -1.644 0.818 0.373", "H 2.763 -3.085 1.133", "H 2.266 -3.732 2.429", "H -3.790 1.217 0.342", "H -2.857 2.464 0.466", "H 3.057 0.751 -2.172", "H 2.169 -0.337 -1.520"], "intermediate 2": ["O 1.793 -1.568 0.483", "Si 0.786 -2.570 -0.315", "P 2.256 -4.481 0.561", "O -2.589 3.966 1.697", "O -0.208 2.718 1.960", "P 0.220 1.785 0.869", "O 0.370 2.657 -0.461", "O -0.971 0.738 0.529", "O 1.437 0.931 1.088", "O -0.266 -1.161 -1.039", "O -3.293 1.839 0.169", "O 1.039 1.078 -2.510", "H 1.599 -0.594 0.660", "H 1.104 -3.055 -1.668", "H -0.339 -3.206 0.392", "H 2.365 -4.606 1.961", "H 1.915 -5.803 0.207", "H -2.456 4.801 1.223", "H -1.679 3.583 1.812", "H 3.617 -4.458 0.197", "H 0.656 2.115 -1.253", "H -1.884 1.155 0.357", "H -0.993 -1.422 -1.634", "H -0.618 -0.423 -0.418", "H -3.433 2.096 -0.756", "H -3.153 2.691 0.661", "H 0.725 0.218 -2.176", "H 2.000 0.975 -2.598"], "saddle 3": ["O 1.831 -1.496 0.189", "Si 0.667 -2.476 -0.368", "P 2.400 -4.552 0.538", "O -2.626 3.962 1.678", "O -0.294 2.645 2.044", "P 0.183 1.726 0.965", "O 0.487 2.620 -0.320", "O -1.028 0.751 0.487", "O 1.329 0.801 1.268", "O -0.455 -1.184 -1.011", "O -3.241 1.964 -0.037", "O 1.038 1.111 -2.446", "H 1.617 -0.593 0.596", "H 0.896 -3.147 -1.651", "H -0.243 -3.120 0.590", "H 2.707 -4.567 1.919", "H 2.114 -5.929 0.388", "H -2.443 4.825 1.277", "H -1.735 3.553 1.838", "H 3.727 -4.576 0.048", "H 0.741 2.083 -1.129", "H -1.908 1.220 0.250", "H -1.229 -1.456 -1.538", "H -0.735 -0.382 -0.395", "H -3.268 2.279 -0.954", "H -3.125 2.779 0.521", "H 0.610 0.264 -2.230", "H 1.982 0.898 -2.518"], "the products' complex": ["O -1.669 -0.377 1.479", "Si -2.624 0.212 0.269", "P 1.182 -4.119 -2.860", "O 1.218 2.278 1.479", "O 2.319 0.429 0.062", "P 1.397 -0.687 -0.524", "O 0.527 -0.081 -1.690", "O 2.465 -1.579 -1.256", "O 0.570 -1.402 0.489", "O -1.719 1.021 -0.855", "O -0.642 3.331 -0.247", "O -0.475 1.311 3.301", "H -0.834 -0.832 1.173", "H -3.274 -0.890 -0.472", "H -3.600 1.113 0.916", "H 1.846 -5.364 -2.987", "H 0.822 -3.990 -4.224", "H 1.866 2.871 1.890", "H 1.874 1.143 0.644", "H -0.057 -4.644 -2.416", "H -0.352 0.326 -1.410", "H -0.077 0.774 4.002", "H -1.365 1.937 -0.619", "H 2.091 -2.368 -1.734", "H 0.050 3.058 0.405", "H -1.225 3.938 0.234", "H 0.650 1.923 2.223", "H -0.963 0.671 2.729"]}, "run_times": ["search by a learned potential (OrbMol-v2) plus a model of solvation (28 atoms): 797 s on 32 vCPUs (Intel Xeon).", "convergence of saddles, with the descents to their ends, by B3LYP-D4 in C-PCM water, in PySCF, 7 runs (28 atoms): 494 to 2,236 s each on 8 vCPUs (AMD EPYC, Intel Xeon).", "relaxation of the lowest candidates by B3LYP-D4 in C-PCM water, in PySCF, 7 runs (20 to 28 atoms): 146 to 3,529 s each on 8 vCPUs (AMD EPYC, Intel Xeon).", "vibrations by B3LYP-D4 in C-PCM water, in PySCF, 7 runs (28 atoms): 473 to 975 s each on 32 vCPUs (AMD EPYC, Intel Xeon).", "def2-TZVPD single points in PySCF, in four functionals in SMD water, and in ωB97M-V also in C-PCM and a vacuum, 9 runs (28 atoms): 605 to 1,041 s each on 8 vCPUs (AMD EPYC, Intel Xeon).", "search by a learned potential (OrbMol-v2) plus a model of solvation, 4 runs (3 to 8 atoms): 10 to 135 s each on 4 vCPUs (AMD EPYC).", "relaxation of the lowest candidates by B3LYP-D4 in C-PCM water, in PySCF, 4 runs (3 to 8 atoms): 14 to 89 s each on 4 vCPUs (AMD EPYC, Intel Xeon).", "vibrations by B3LYP-D4 in C-PCM water, in PySCF, 4 runs (3 to 8 atoms): 7 to 70 s each on 4 vCPUs (AMD EPYC, Intel Xeon).", "search by a learned potential (OrbMol-v2) plus a model of solvation, 2 runs (20 atoms): 369 to 636 s each on 16 vCPUs (AMD EPYC, Intel Xeon).", "vibrations by B3LYP-D4 in C-PCM water, in PySCF, 2 runs (20 atoms): 343 to 352 s each on 16 vCPUs (AMD EPYC, Intel Xeon).", "def2-TZVPD single points in PySCF, in four functionals in SMD water, and in ωB97M-V also in C-PCM and a vacuum, 6 runs (3 to 20 atoms): 18 to 464 s each on 4 vCPUs (AMD EPYC, Intel Xeon)."]}